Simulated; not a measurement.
{"step": "AlH(CH3)2* → Al(CH3)2* + H*", "covered_by": "Cl*, 6 in the cell, or 5.9 a nm²", "face": "RhAl(110)", "about": "Part of a network of reactions for the thermal atomic layer deposition of RhAl on itself. The slab was cut from the crystal at rev-vdW-DF2's lattice (a = 2.990 Å), and is 6.4 Å thick, with its lowest 50% of atoms held and Al and Rh outermost. In rev-vdW-DF2 it had the lowest surface energy of 8 endings of 5 low-index faces that aren't polar, each in its smallest cell, at chemical potentials midway between those of the film's equilibria with its two neighbouring solids. In rev-vdW-DF2's tests of this slab with Cl, CO and an adatom, a finer k-mesh than the energies' moved an energy of adsorption by up to 0.04 eV (2.3%), a wider cell (where the site was the same) by 0.009 eV (0.5%), and more held layers by 0.06 eV (3.7%), where the percentages are of those energies' mean size.", "method": "Plane-wave PAW DFT in our DFT code. rev-vdW-DF2 made the structures and vibrations, from starts that learned potentials proposed, and r²SCAN+rVV10, optB88-vdW and RPBE are single points on those structures. optB88-vdW is close kin to rev-vdW-DF2, so their agreement shows little. RPBE has no dispersion, so it binds large fragments too weakly, to the slab and to each other. A star marks what is adsorbed. Energies are electronic, with no zero-point energy unless they say so. PET-MAD ran with D3 dispersion. The slab is Al32Rh32, with its lowest 32 atoms held, in a cell of 1.01 nm² by 25 Å, with a dipole correction. Its k-mesh is 2×2 shifted for structures and 3×3 for energies, which are extrapolated from a Gaussian smearing of 0.2 eV. Each energy had a search for lower electronic states. rev-vdW-DF2's also tested for a magnet, and the other methods have spin only where it found one. In a bond or a structure the slab's atoms are marked (s) and the layer's (l), and z is from the slab's highest atom under the layer alone. Atoms count as bonded within 1.22 times the sum of their covalent radii plus 0.1 Å, and hollows of different stacking aren't told apart. Wavenumbers are with the slab held still, so by the reduced mass the stretch of a bond to one of its atoms is too low, by up to about half where that atom is much the lighter. The layer is held still too, so the stretch of a heavy atom's bond to one of its light atoms can be several times too low. The layer's copies are spectators, and whatever the equation names is added to them. Every structure has that same count, which stay whole on the slab but are arranged anew, and its energy is taken against the layer alone, as its own search arranged it, which needn't be the lowest way. What is added can squeeze the spectators into the rest of a small cell, which can cost more than on a wide face at this coverage. Only a metal atom that is added, bare or in a complex, may bond to spectators, and not if one of its ligands is their like. Any other bond to one counts as another species, and so as another step. Whether such a layer would form, or last at a process's temperature, isn't tested here. Each reactant and product is at its lowest found, in a cell of its own with the whole layer. But AlH(CH3)2* was sought by landing the free molecule, so a lower form may lie behind a barrier. A path may pass through such a form, and the values still count from the given one.", "the_layer_alone_in_rev-vdW-DF2": {"copies_by_their_bonds": {"Cl to 1 Al and 1 Rh": 4, "Cl to 1 Al and 2 Rh": 2}}, "search": "The learned potential PET-MAD began 18 scans and 40 guesses with the bonds half made, tried tops in 64 further arrangements of the spectators, and refined the lowest. A further search put DFT's top on the clean face among the spectators. Another search began from a low pose of AlH(CH3)2* that DFT had relaxed, and DFT also tried pulling that apart. DFT tried only the lowest few paths, and a lower one may exist. Moves between sites, of the spectators too, are taken to be faster than the step.", "known_errors": ["Against 15 barriers of small molecules on Ru, Rh, Ir and NiAl, derived from measurements (three are those of functionals that match molecular beams, one of them RPBE), the mean absolute error was 0.41 eV (46% of the mean size) in rev-vdW-DF2, 0.50 (55%) in r²SCAN+rVV10, 0.35 (39%) in optB88-vdW and 0.16 (18%) in RPBE. On average rev-vdW-DF2 put the 7 from the gas 0.56 eV (77%) too low, the 5 splittings on the surface 0.29 eV (31%) too low and the 3 recombinations 0.28 eV (22%) too high. In rev-vdW-DF2, 29 differences between them of over 0.2 eV (0.87 on average) were 58% off, and 86% had the right sign. So rev-vdW-DF2 missed our pass mark (0.2 eV and 25%, with differences under 50% off and 85% right in sign). RPBE met it. Trends between faces are barely tested. No measured case had a halogen, a precursor or a large ligand, or was on Mo or a silicide.", "In all 26 whole reactions that were checked against tabulated enthalpies (of metal halides, carbonyls and RuO₄), all four methods put the way from the gaseous precursor to the film too far uphill, by a mean 1.6 to 1.9 eV a molecule (47% to 57% of the mean size). Their spread doesn't show this error, and how it's shared among the steps is unknown.", "That check is of clean faces. Among spectators only two values were checked, water's binding among O on Ru and CO's barrier to burning among O on Rh (with 0.44 of a layer, against the measured 0.5), and the mean absolute error was 0.18 eV (20% of the mean size) in rev-vdW-DF2, 0.33 (37%) in r²SCAN+rVV10, 0.18 (21%) in optB88-vdW and 0.27 (30%) in RPBE. These are too few for a pass.", "A lower arrangement may exist. A fragment that is no step's reactant has seldom had such a start.", "Of 161 random states and tops on covered faces, a search twice as long from another seed found one lower by over 0.1 eV for 29 (18%), by 1.12 eV at most, and only a higher one for 25. It found one for 1 of the 2 that had none.", "In 14 random cases with no spin in the narrower cells, VASP's r²SCAN+rVV10 gave the saddles' heights over their two ends within 0.008 eV of this program's on average (1.0% of their mean size), and 0.04 eV at worst."], "outcome": "The top is a saddle that was converged on DFT's forces, with a negative curvature along its mode. DFT relaxations from its two sides gave the structures before and after it. Those could stop at 0.05 eV/Å, so either may be a shelf and no true minimum. The Al–H distance is already 2.14 Å in the minimum before this saddle, as such a bond is stretched in the reactant too.", "top_above_the_reactants_eV": {"covered": {"rev-vdW-DF2": 0.06, "r²SCAN+rVV10": 0.06, "optB88-vdW": 0.06, "RPBE": 0.06, "range": "0.00 eV, of values near zero (0.00 eV without RPBE)"}, "clean": {"rev-vdW-DF2": 0.05, "r²SCAN+rVV10": 0.05, "optB88-vdW": 0.06, "RPBE": 0.04}}, "top_above_the_free_molecule_eV": {"covered": {"rev-vdW-DF2": -2.16, "r²SCAN+rVV10": -2.49, "optB88-vdW": -2.04, "RPBE": -0.91, "range": "1.58 eV, 83% of their mean size (0.45 eV without RPBE)", "signs": "agree"}, "clean": {"rev-vdW-DF2": -2.38, "r²SCAN+rVV10": -2.67, "optB88-vdW": -2.3, "RPBE": -1.65}}, "top_above_the_products_eV": {"covered": {"rev-vdW-DF2": 0.14, "r²SCAN+rVV10": 0.24, "optB88-vdW": 0.15, "RPBE": 0.18, "range": "0.10 eV, 56% of their mean size (0.10 eV without RPBE)"}, "clean": {"rev-vdW-DF2": 0.03, "r²SCAN+rVV10": 0.11, "optB88-vdW": -0.06, "RPBE": -0.09}}, "reaction_energy_eV": {"covered": {"rev-vdW-DF2": -0.08, "r²SCAN+rVV10": -0.18, "optB88-vdW": -0.09, "RPBE": -0.12, "range": "0.10 eV, 85% of their mean size (0.10 eV without RPBE)", "signs": "agree"}, "clean": {"rev-vdW-DF2": 0.02, "r²SCAN+rVV10": -0.07, "optB88-vdW": 0.12, "RPBE": 0.13}}, "rise_of_the_top_from_the_clean_face_eV": {"rev-vdW-DF2": 0.23, "r²SCAN+rVV10": 0.18, "optB88-vdW": 0.26, "RPBE": 0.74, "range": "0.56 eV, 159% of their mean size (0.08 eV without RPBE)", "signs": "agree"}, "entrance": "PET-MAD pressed the molecule through the layer onto the slab and lifted it off in several ways, and DFT relaxed only the highest point of the lowest one or two, with the height of its centre held and springs that keep its bonds from stretching far, which can raise it. A point whose layer then moved by over 0.8 Å is passed over, so the easiest way in may be lower. It lay 4.2 Å from the slab, and at -0.32 eV against the free molecule in rev-vdW-DF2. So no clear barrier over the gas was seen, but the potential may hide one further in.", "rates": {"about": "By transition-state theory, at kT/h over the highest in free energy of the top and the two sides, with no tunnelling, diffusion or count of equivalent paths. Where two fragments meet, a constant is per site, and is to be multiplied by both coverages. The adsorbate's atoms vibrate harmonically on a rigid slab, with imaginary modes and those under 50 cm⁻¹ raised to that, which understates the entropy of what is loosely bound. They leave out the layer's own vibrations and the entropy of its arrangements.", "°C": [200, 300, 400], "forward": {"rev-vdW-DF2_zero_point_change_to_the_top_eV": -0.05, "rev-vdW-DF2_prefactor_over_the_top_at_300_°C_per_s": "8.4e+12", "log10_rate_constant_per_s": {"rev-vdW-DF2": [12.8, 12.8, 12.9], "r²SCAN+rVV10": [12.7, 12.8, 12.9], "optB88-vdW": [12.7, 12.8, 12.8], "RPBE": [12.7, 12.8, 12.8], "range": [0.1, 0.0, 0.1], "range_without_RPBE": [0.1, 0.0, 0.1]}}, "backward": {"rev-vdW-DF2_zero_point_change_to_the_top_eV": -0.07, "rev-vdW-DF2_prefactor_over_the_top_at_300_°C_per_s": "2.5e+13", "log10_rate_constant_per_s": {"rev-vdW-DF2": [12.6, 12.8, 13.0], "r²SCAN+rVV10": [11.5, 11.9, 12.2], "optB88-vdW": [12.4, 12.7, 12.8], "RPBE": [12.1, 12.4, 12.6], "range": [1.1, 0.9, 0.8], "range_without_RPBE": [1.1, 0.9, 0.8]}}, "from_the_gas": {"about": "Of an ideal gas that is trapped at every collision, and then either leaves or takes this step, on 15 sites a nm². It assumes a free way to where the path begins, which may be a ready hole in the layer, so the real chance may be orders of magnitude lower.", "collisions_per_site_and_s_at_10_Pa": [11000.0, 9600.0, 8900.0], "log10_chance_per_collision_if_the_way_in_is_free": {"rev-vdW-DF2": [0.0, 0.0, 0.0], "r²SCAN+rVV10": [0.0, 0.0, 0.0], "optB88-vdW": [0.0, 0.0, 0.0], "RPBE": [0.0, 0.0, -0.1], "range": [0.0, 0.0, 0.1], "range_without_RPBE": [0.0, 0.0, 0.0]}}}, "in_rev-vdW-DF2": {"apart": {"AlH(CH3)2*": "Al to 2 Al and 2 Rh; C to 1 Rh; H to 1 Rh; Al to a spectator's Cl", "Al(CH3)2*": "Al to 2 Al and 2 Rh; C to 1 Rh; Al to a spectator's Cl", "H*": "H to 1 Al and 2 Rh"}, "along_the_path": {"before": {"eV_against_the_top_on_the_structures_mesh": -0.06, "parting_Al1–H10_Å": 2.14, "bonded": "Al to 2 Al and 2 Rh; C to 1 Rh; H to 1 Rh; Al to a spectator's Cl"}, "top": {"eV_against_the_top_on_the_structures_mesh": 0.0, "parting_Al1–H10_Å": 2.79, "bonded": "Al to 2 Al and 2 Rh; C to 1 Rh; H to 1 Rh; Al to a spectator's Cl"}, "after": {"eV_against_the_top_on_the_structures_mesh": 0.0, "parting_Al1–H10_Å": 2.87, "bonded": "Al to 2 Al and 2 Rh; C to 1 Rh; H to 1 Rh; Al to a spectator's Cl"}}, "at_the_top": {"bonds_to_the_slab_Å": {"Al1–Rh(s)": [2.54, 2.65], "Al1–Al(s)": [2.85, 3.04], "C6–Rh(s)": [2.28], "H10–Rh(s)": [1.72]}, "own_bonds_Å": {"Al1–C2": 1.96, "Al1–C6": 2.21}, "bader_charge_e": 0.77, "bader_charges_e": {"Al1": 2.13, "C2": -0.7, "C6": -0.52}, "work_function_eV": {"the_layer_alone": 5.65, "with_it": 5.34}, "wavenumbers_cm-1": "24i 75 100 149 168 207 215 222 258 287 370 496 592 630 671 678 735 1181 1188 1376 1396 1402 1432 1458 2884 2934 2990 3007 3023 3029", "to_the_nearest_spectators_Å": ["Al1–Cl(l) 2.31", "H7–Cl(l) 2.90", "H8–Cl(l) 2.98"], "structure_Å": "Al1 0.00 0.00 2.00; C2 1.14 0.12 3.58; H3 1.13 1.17 3.92; H4 0.77 -0.50 4.41; H5 2.18 -0.16 3.38; C6 -1.10 -1.90 2.18; H7 -1.84 -2.71 2.09; H8 -0.22 -2.35 2.66; H9 -1.60 -1.20 2.87; H10 1.22 2.26 0.92; Al(s) 1.72 -1.44 -0.05; Al(s) -1.78 1.06 0.03; Rh(s) 0.88 0.99 -0.18; Rh(s) -0.89 -1.44 -0.05; Cl(l) -1.81 1.37 2.45; Cl(l) -4.08 -4.53 1.81; Cl(l) 0.11 -5.19 1.82"}}, "notes": ["On the clean face, the Al–H distance is already 2.03 Å in the minimum before the saddle, which is past what counts as a bond. ", "Where a top lies below the reactants or the products, the barrier is only the rise to the higher of those."], "doubts": ["Some of these results are doubtful; see the notes after them."], "notes_on_the_results": {"doubts": ["On PET-MAD 14 of 56 starts of AlH(CH3)2* broke up, so it may split where it reaches the slab, as most of those starts put it in a ready hole in the layer. Its state is only the lowest that stayed whole.", "AlH(CH3)2* on the clean face is 0.44 eV higher in rev-vdW-DF2 in the lowest pose found with no bond past the usual limit."]}, "run_times": ["a search for a fragment's layers with the learned potential PET-MAD (80 atoms): 2,173 s on 16 vCPUs (AMD EPYC).", "anneals by molecular dynamics, and relaxations with a learned potential, and not DFT (70 atoms): 98 s on one shared H100.", "relaxations with a learned potential, and not DFT (70 atoms): 1 s on one shared H100.", "rev-vdW-DF2 relaxation of a slab in our DFT code, 5 runs (70 atoms): 57 to 90 s each on 16 vCPUs (AMD EPYC, Intel Xeon).", "rev-vdW-DF2 single point on a slab in our DFT code, with a search for lower electronic states, 4 runs (70 to 80 atoms): 27 to 318 s each on 16 vCPUs (AMD EPYC, Intel Xeon).", "a search for a fragment's poses with the learned potential PET-MAD (74 atoms): 1,242 s on 16 vCPUs (Intel Xeon).", "a search for a step's saddles with the learned potential PET-MAD, 4 runs (74 to 80 atoms): 372 to 1,017 s each on 16 vCPUs (AMD EPYC, Intel Xeon).", "a search for a fragment's poses among spectators with the learned potential PET-MAD (80 atoms): 877 s on 16 vCPUs (Intel Xeon).", "rev-vdW-DF2 search for a saddle and its ends in our DFT code, with the learned potential PET-MAD choosing the steps, 8 runs (80 atoms): 132 to 928 s each on 16 vCPUs (AMD EPYC, Intel Xeon).", "r²SCAN+rVV10 single point on a slab in our DFT code, with a search for lower electronic states, 2 runs (70 to 80 atoms): 138 to 191 s each on 16 vCPUs (Intel Xeon).", "optB88-vdW single point on a slab in our DFT code, with a search for lower electronic states, 2 runs (70 to 80 atoms): 39 to 59 s each on 16 vCPUs (AMD EPYC, Intel Xeon).", "RPBE single point on a slab in our DFT code, with a search for lower electronic states, 2 runs (70 to 80 atoms): 68 to 76 s each on 16 vCPUs (Intel Xeon).", "rev-vdW-DF2 force constants of an adsorbate by finite differences in our DFT code, 2 runs (80 atoms): 478 to 641 s each on 16 vCPUs (Intel Xeon)."]}